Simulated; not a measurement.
{"formula": "Se2F", "space_group": "P1", "property": "Bader charges", "method": {"name": "r²SCAN+rVV10, with Bader's analysis of the density", "program": "our DFT code", "known_error": "In our tests on over 100 crystals, our DFT code's and VASP's mean charges of an element differed by 0.01 e in the median, and by about 0.3 e at most, in perchlorates, where our DFT code's match a calculation with all the electrons."}, "notes": ["Sites are numbered by element in the order of the structure's list, and are given only where an element's atoms differ by 0.05 e or more.", "A Bader charge is not an oxidation state: in a salt it's usually smaller, and in an alloy it also counts how the atoms share the space.", "Our own script averages the atoms' charges, and gives any maximum of the density on a bond between two like atoms of a non-metal or metalloid to those atoms.", "The remaining notes are on the crystal's structure and ground state.", "The gap in r²SCAN+rVV10 is typically 20 to 30% too narrow, by our tests."], "caution": "The crystal's structure or ground state is in some doubt; see the notes after the results.", "structure": {"cell": {"a": 4.724, "b": 5.588, "c": 6.202, "alpha": 113.95, "beta": 93.83, "gamma": 113.12}, "sites": [["Se", "1a", 0, 0, 0], ["Se", "1a", 0.1832, 0.7511, 0.6529], ["Se", "1a", 0.4754, 0.425, 0.17], ["Se", "1a", 0.7192, 0.2898, 0.4247], ["F", "1a", 0.2853, 0.5592, 0.8175], ["F", "1a", 1.0333, 0.8986, 0.4697]], "relaxed_in": "r²SCAN+rVV10", "starting_structure": "a calculated one from the Alexandria database"}, "values": {"mean_charges_e": {"Se": 0.34, "F": -0.69}, "charges_of_unlike_sites_e": {"Se1": 0.11, "Se2": 1.01, "Se3": 0.17, "Se4": 0.09}, "mean_basin_volumes_Å3": {"Se": 25.5, "F": 15.3}}, "ground_state": {"method": "r²SCAN+rVV10", "program": "our DFT code", "energy_above_hull_meV_per_atom": 96, "magnetic_order": "none"}, "notes_on_the_results": {"notes": ["The remaining notes are on the crystal's structure and ground state.", "The crystal's relaxation moved far from the starting structure."]}, "run_times": {"this_property": ["Our DFT code, r²SCAN+rVV10 single point with Bader charges (6 atoms, 294 k-points): 13 s on 16 vCPUs (AMD EPYC)."]}}